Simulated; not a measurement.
{"formula": "Zn2InRuO6", "space_group": "C2/c", "property": "band gap", "method": {"name": "HSE06, without phonons or spin–orbit coupling", "program": "dft", "known_error": "In our one test on a magnet of a 4d or 5d metal HSE06's gap was about 2 eV wider than the measured one, and in 44 magnetic insulators of 3d metals it missed by 0.7 eV on average."}, "notes": ["Whether the gap is direct is judged in the zone of the magnetic cell, which is twice as large as the crystal's primitive cell and folds its bands.", "HSE06 with spin–orbit coupling isn't set up here for magnets.", "Spin–orbit coupling, which is left out, may change this gap.", "The remaining notes are on the crystal's structure and ground state.", "A non-collinear magnetic order, of which none was calculated, may be lower.", "r²SCAN can choose the wrong magnetic order, or give one to a crystal that really has none."], "caution": "The crystal's structure or ground state is in some doubt; see the notes after the results.", "structure": {"cell": {"a": 9.605, "b": 9.169, "c": 5.449, "beta": 97.62}, "sites": [["Zn", "8f", 0.1819, 0.0942, 0.302], ["In", "4e", 0, 0.4104, 0.25], ["Ru", "4e", 0, 0.773, 0.25], ["O", "8f", 0.1059, 0.2443, 0.0764], ["O", "8f", 0.1126, 0.401, 0.6264], ["O", "8f", 0.1248, 0.0905, 0.6365]], "relaxed_in": "r²SCAN", "starting_structure": "a calculated one from the Alexandria database"}, "values": {"band_gap_eV": 2.39, "gap_type": "indirect", "least_direct_gap_eV": 2.42, "band_gap_with_spin_orbit_eV": null}, "ground_state": {"method": "r²SCAN", "program": "dft", "energy_above_hull_meV_per_atom": 24, "band_gap_eV": 1.09, "magnetic_order": "antiferromagnetic"}, "notes_on_the_results": {"notes": ["The remaining notes are on the crystal's structure and ground state.", "The ground state leaves out spin–orbit coupling, which is strong on Ru, and can change or remove the moments, and with them the order and any gap."]}, "run_times": {"this_property": ["HSE06 single point with band energies (40 atoms, 18 k-points, bands at 9 k-points, spin-polarised): 76 s on 32 vCPUs (AMD EPYC)."]}}